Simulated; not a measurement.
{"formula": "YScPd", "space_group": "Pnma", "property": "surface energy and work function", "of": {"face": "(1 0 1)", "termination": "YPd, with Y at 0.21 Å beneath it as cut"}, "method": {"name": "r²SCAN on a slab", "program": "our DFT code", "known_error": "In our r²SCAN tests, work functions were 0.2 eV too low on average and up to 0.7 (37 faces of 16 crystals), and five elements' mean surface energies within 21% of measurement; compounds' are untested."}, "notes": ["The surface stress is rough: in our test on one face of a metal, it went from 0.8 to 1.9 N/m with the mesh and the thickness.", "The cut breaks 11.7 Y–Pd (2.82 to 3.12 Å), 11.7 Y–Sc (3.40 to 3.44 Å), 3.9 Sc–Pd (2.86 Å) and 3.9 Y–Y (3.69 Å) bonds per nm², for the two new faces together.", "The slab is bare and stoichiometric. A learned potential (PET-OMat) chose its cut and starting positions, from which r²SCAN relaxed it, with its middle held. A reconstruction may have been missed, and no other thickness was tried."], "values": {"surface_energy_J_per_m2": 1.28, "work_function_eV": 3.18, "tensile_surface_stress_averaged_over_directions_N_per_m": 1.5, "outer_atoms_move_out_from_slab_middle_A": {"Pd": -0.19, "Y": 0.0}}, "structure": {"cell": {"a": 6.956, "b": 4.712, "c": 8.386}, "sites": [["Y", "4c", 0.0207, 0.25, 0.1762], ["Sc", "4c", 0.1387, 0.25, 0.5765], ["Pd", "4c", 0.2568, 0.25, 0.903]], "relaxed_in": "r²SCAN", "starting_structure": "a guess, made by putting other elements into another crystal's structure, and relaxing or resizing it with learned potentials", "slab": {"atoms": 24, "thickness_A": 10.7, "surface_cell": {"a": 4.71, "b": 10.9, "gamma": 90.0}}}, "ground_state": {"method": "r²SCAN", "program": "our DFT code", "energy_above_hull_meV_per_atom": 0, "magnetic_order": "none"}, "notes_on_the_results": {"notes": ["The remaining notes are on the crystal's structure and ground state.", "An estimate puts this formula's other structure higher. It rests on a stored DFT result in VASP's r²SCAN, shifted by a fit to the scale of our DFT code's r²SCAN. Only the shift depends on a structure that a learned potential relaxed."]}, "run_times": {"this_property": ["The learned potential PET-OMat, first guess at the structure, which DFT may not use (12 atoms): 10 s on 4 vCPUs (Intel Xeon).", "The learned potential PET-OMat, screening and relaxations of candidate slabs, 4 runs (at most 112 atoms): from 34 s (1 face) to 3.2 min (13 faces) on 16 vCPUs, summing to 5.5 min.", "Our DFT code, r²SCAN relaxation in a fixed cell, 4 runs (24 atoms, cell with vacuum): from 42 s (32 k-points, 5 steps) to 53 s (40 k-points, 5 steps) on 16 vCPUs (AMD EPYC), summing to 3.2 min.", "Our DFT code, r²SCAN single point, 7 runs: from 20 s (12 atoms, 840 k-points) to 49 s (24 atoms, 84 k-points, cell with vacuum) on 16 vCPUs (AMD EPYC), summing to 3.8 min.", "Together these used 3.4 vCPU-hours.", "These runs were for 4 cuts of its faces together."]}}